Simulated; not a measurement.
{"formula": "RbCaH3", "space_group": "Pm-3m", "property": "Bader charges", "method": {"name": "r²SCAN, with Bader's analysis of the density", "program": "our DFT code", "known_error": "In our tests on over 100 crystals, our DFT code's and VASP's mean charges of an element differed by 0.01 e in the median, and by about 0.3 e at most, in perchlorates, where our DFT code's match a calculation with all the electrons."}, "notes": ["A Bader charge is not an oxidation state: in a salt it's usually smaller, and in an alloy it also counts how the atoms share the space.", "Our own script averages the atoms' charges, and gives any maximum of the density on a bond between two like atoms of a non-metal or metalloid to those atoms.", "The remaining notes are on the crystal's structure and ground state.", "The gap in r²SCAN is typically 20 to 30% too narrow, by our tests."], "values": {"mean_charges_e": {"Rb": 0.79, "Ca": 1.51, "H": -0.77}, "mean_basin_volumes_Å3": {"Rb": 28.7, "Ca": 14.4, "H": 16.3}}, "structure": {"cell": {"a": 4.515}, "sites": [["Rb", "1a", 0, 0, 0], ["Ca", "1b", 0.5, 0.5, 0.5], ["H", "3c", 0, 0.5, 0.5]], "relaxed_in": "r²SCAN", "starting_structure": "a measured one from the Crystallography Open Database"}, "ground_state": {"method": "r²SCAN", "program": "our DFT code", "energy_above_hull_meV_per_atom": 9, "magnetic_order": "none"}, "run_times": {"this_property": ["Our DFT code, r²SCAN single point with Bader charges (5 atoms, 500 k-points): 4 s on 4 vCPUs (AMD EPYC)."]}}